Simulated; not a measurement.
{"material": "amorphous Ni₅₇Zr₃₅Si₈", "nominal_atomic_percent": {"Ni": 57.0, "Si": 8.0, "Zr": 35.0}, "how_its_cells_were_made": "The learned potential PET-MAD-S 1.6 cooled 6 melts of about 100 atoms (starting temperature 2200 to 2400 K) at 24 to 26 K/ps, with its pressure corrected to DFT's, to 45% of their starting temperature, and then to 300 K in a few ps. VASP, in r²SCAN at one k-point, without spin, then relaxed each glass's atoms and volume at 0 K. So fast a quench leaves more disorder than a real glass has, and the composition may really crystallise or unmix.", "cell": "Number 2 of 6. One cell's values scatter about the glass's.", "atoms_in_the_cell": {"Ni": 57, "Si": 8, "Zr": 35}, "structure": {"method": "A learned potential's quench, relaxed in r²SCAN by VASP.", "cubic_cell_side_angstrom": 11.395, "positions_angstrom": {"Ni": [[6.25, 2.38, 7.27], [0.84, 11.3, 5.95], [3.86, 8.45, 10.9], [6.26, 4.83, 2.04], [4.61, 5.04, 3.83], [10.01, 11.2, 7.18], [3.72, 5.29, 10.33], [1.4, 1.05, 1.19], [10.45, 7.0, 8.9], [2.85, 8.93, 8.69], [6.22, 7.42, 6.38], [1.47, 2.55, 8.91], [4.15, 1.74, 6.52], [9.48, 4.93, 4.06], [9.97, 10.22, 3.02], [7.11, 4.61, 4.17], [7.98, 6.49, 3.01], [10.92, 3.78, 0.0], [5.2, 0.6, 2.36], [2.95, 11.15, 7.52], [5.58, 11.21, 6.66], [8.47, 2.62, 3.36], [11.13, 10.64, 0.77], [4.38, 3.25, 2.06], [0.37, 4.86, 9.36], [6.69, 9.12, 8.02], [3.79, 9.19, 3.31], [11.03, 3.38, 5.12], [3.69, 3.83, 5.75], [9.75, 7.9, 6.53], [7.42, 10.01, 10.22], [3.01, 1.38, 2.8], [5.53, 0.41, 11.17], [5.84, 10.16, 4.24], [0.47, 7.42, 5.47], [10.62, 6.31, 11.19], [9.1, 9.07, 8.59], [6.57, 2.27, 9.83], [8.92, 2.58, 10.56], [7.77, 8.88, 2.73], [5.29, 4.14, 8.8], [1.94, 9.34, 5.22], [4.72, 3.29, 11.08], [6.69, 7.0, 1.18], [8.77, 10.33, 0.96], [11.12, 8.78, 10.36], [2.12, 7.13, 7.28], [7.89, 3.85, 8.42], [3.95, 6.28, 5.93], [11.12, 3.58, 2.63], [6.31, 7.83, 10.35], [0.84, 1.58, 3.68], [0.25, 8.3, 1.22], [7.57, 0.87, 5.54], [3.47, 10.61, 1.29], [1.75, 5.22, 5.72], [0.15, 1.42, 10.58]], "Si": [[8.25, 6.43, 5.38], [0.23, 5.45, 4.1], [3.71, 1.4, 0.63], [10.86, 9.57, 5.16], [0.85, 0.43, 8.28], [9.46, 4.85, 9.81], [2.58, 8.37, 1.39], [7.81, 0.62, 11.14]], "Zr": [[1.91, 10.61, 10.63], [2.02, 3.42, 11.3], [7.6, 0.09, 2.96], [4.16, 6.04, 1.28], [4.2, 8.97, 6.27], [7.91, 9.48, 5.68], [5.67, 2.41, 4.38], [2.69, 4.66, 8.07], [4.7, 7.01, 8.65], [2.5, 7.09, 3.92], [7.99, 6.72, 8.21], [4.0, 1.8, 9.08], [5.93, 4.88, 6.43], [10.06, 10.98, 9.88], [10.13, 0.87, 4.76], [1.6, 2.28, 6.29], [3.55, 0.07, 4.76], [5.8, 7.39, 3.86], [2.36, 3.76, 3.48], [9.05, 4.75, 1.46], [6.74, 5.06, 10.66], [8.75, 8.0, 11.38], [6.73, 2.52, 1.24], [4.93, 10.23, 9.28], [0.41, 9.13, 7.74], [0.94, 5.82, 1.5], [10.35, 2.53, 8.33], [10.8, 5.46, 6.87], [1.72, 7.08, 10.11], [5.77, 9.44, 1.21], [10.17, 7.65, 3.32], [10.12, 1.55, 1.43], [1.19, 10.35, 2.92], [7.63, 0.47, 8.19], [8.46, 3.29, 5.95]]}}, "density": {"method": "The volume that VASP's r²SCAN gave after the learned potential's quench.", "known_error": "Against 31 measured amorphous metals it was 3% high on average, and its root-mean-square error in a change was 9%.", "g_per_cm3": 7.59}, "resistivity": {"method": "Calculated by the Kubo–Greenwood formula, in r²SCAN without spin, by our plane-wave PAW DFT code, at 500 eV on a shifted 3×3×3 mesh. The formula's delta function is broadened to a half-width of 0.1 eV at 1/e of its height. The conductivity is averaged over the axes. The structure is VASP's relaxed one, with no thermal motion, so the temperature enters only by the Fermi function. Spin–orbit coupling, localisation beyond the cell, and a real sample's impurities, voids and surfaces are left out.", "known_error": "It narrowly missed our bar on 93 measured amorphous metals with under 40% of Mn, Fe and Co. It was about 10% low on average, and the root-mean-square error of the logarithm was 26% (32% among films), against 53% for one constant. By a split made afterwards, the 71 that are based on transition metals give 21% against 28%, with 83% of clearly different pairs in the right order, where our bar is 85%. All ten that measure over 300 µΩ cm came out at 0.4 to 0.7 of that. Only one of the 93 held nitrogen, and none was a boride or phosphide of an early transition metal.", "at_300_k_microohm_cm": 187.0, "at_other_broadenings_microohm_cm": {"0.05 eV": 190.0, "0.2 eV": 180.0, "0.4 eV": 173.0}, "notes_on_the_results": {"cautions": ["Among the checked alloys that were calculated at 100 to 200 µΩ cm, one constant did as well as this method (22%), so a small difference from another such alloy may not be real."]}}, "density_of_states": {"method": "Our sums over the same levels, in r²SCAN without spin, by our plane-wave PAW DFT code, each broadened by exp(−x²/s²) with s = 0.15 eV, and counting both spins.", "known_error": "It wasn't checked against measurements. A measured Sommerfeld coefficient is larger than the bare one, by the electrons' coupling to vibrations and spins.", "at_the_fermi_level_per_ev_and_atom": 0.68}, "run_times": ["r²SCAN ground state and Kubo–Greenwood sums in our DFT code (100 atoms): 280 s on 16 vCPUs (AMD EPYC)."]}